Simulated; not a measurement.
{"material": "V₃Sn on InGaAs₂(001)", "family": "metallic compounds on III–V and II–VI semiconductors", "design": {"semiconductor": "InGaAs2", "face": "(001)", "contact": "V3Sn"}, "name": "V₃Sn on InGaAs₂(001)", "semiconductor": "InGaAs2", "semiconductor_face": "(001)", "contact": "V3Sn", "contact_structure": "relaxed from COD 1540204", "contact_space_group": "Pm-3n", "spin": "none, so any magnetic order is left out", "terminating_element": null, "segregated_element": null, "method": "Periodic cells of alternating semiconductor and contact, each with two interfaces and its own orientation of the contact, which takes the strain. The learned potential PET-MAD chose each cell's endings and arrangement. Our DFT code then relaxed all but the semiconductor's middle in r²SCAN (with that build's own PAW datasets, at 480 eV). That build's own runs of the bulk crystals set its energies and levels against tables of the crystals' lattices, energies of formation and HSE06 band edges. Those tables and the comparison with measurements were made beforehand, with older builds of our DFT code. A barrier joins r²SCAN's Fermi level to the bulk's HSE06 band edges through the electrostatic potential in that middle, with spin–orbit coupling in the valence edge. It and the interface energy are means of the cell's two interfaces. The interface energy is against the bulk semiconductor and the strained contact, whose strain energy is the learned potential's, at the chemical potentials given, which are in the middle of any range that is left free, and against the pure element for any added atoms. That with no reservoir has each cell at the potentials that favour it least, of those that the two crystals allow with the difference between the two mixed elements held as given. A relaxation has settled once its forces are under 0.12 eV/Å and the next step promises under 0.03 eV, or once they are under 0.35 eV/Å and two steps have gained under 0.03 eV.", "check_against_measurements": {"summary": "This method failed its comparison with measurements on such contacts. Against 47 published barriers of cleanly laid contacts on III–V crystals, nearly all pure metals and two on an antimony-covered face, it was 0.30 eV off (root mean square), and 0.19 eV too low on average. The difference between two contacts on one crystal was 0.22 eV off, which is worse than the 0.17 eV of predicting none, though the difference between two semiconductors under one metal did beat that. These compounds, the ordered alloys and interface energies are unchecked. So these values are this method's, and aren't known to be a real contact's.", "properties": {}}, "notes": ["arsenic's chemical potential is against its layers as r²SCAN relaxed them, which lie much further apart than in grey arsenic", "every interface is clean and at 0 K; the search lets the outer 3 to 4 Å of each crystal mix, which for a reactive metal can take up most or all of the contact, as that may be only 11 Å thick", "the search is short and can miss the lowest arrangement, and the barriers have no image lowering or band bending", "the k-mesh is shifted to leave out the zone's centre, so states at a band's very edge aren't sampled; a negative barrier means that the Fermi level lies in the band, and its size is rough", "VASP supplied the band edges' small steps from the k-mesh to the true extrema, and the spin–orbit shift", "the two mixed elements' chemical potentials differ as the energies of formation of InAs and GaAs do, or as nearly as the contact allows", "InGaAs₂ is an ordered crystal, which stands for the alloy with equal parts"], "caution": "Some of these results are doubtful; see the notes after them.", "electron_barrier_eV": -0.01, "hole_barrier_eV": 0.53, "hse06_band_gap_eV": 0.52, "interface_energy_J_per_m2": 0.29, "interface_energy_with_no_reservoir_J_per_m2": 0.55, "values_are": "means over the cells", "cells_without_a_result": 0, "barrier_standard_error_eV": 0.14, "barrier_standard_error_is": "from the 0.14 eV by which such a contact's cells usually scatter", "chemical_potentials_against_the_elements_eV": {"In": -0.36, "Ga": -0.49, "As": -0.36, "V": -0.09, "Sn": -0.27}, "cells": [{"contact_face": "(110)", "contact_strains_percent": [3.1, -2.8], "area_angstrom2": 103.5, "formula": "As54Ga24In24Sn20V72", "electron_barrier_eV": -0.01, "hole_barrier_eV": 0.53, "interface_energy_J_per_m2": 0.29, "rough_electron_barriers_at_the_semiconductors_upper_and_lower_faces_from_the_field_in_its_middle_eV": [0.12, -0.13], "k_mesh": [4, 2, 1], "largest_force_eV_per_angstrom": 0.103, "relaxation_settled": true, "thickest_mixed_layer_angstrom": 2.2, "contact_atoms": 92, "contact_atoms_over_3.6_angstrom_from_the_semiconductors": 54, "structure_from_the_learned_potential": {"lattice_angstrom": [[8.308, -0.0, 0.0], [-0.0, 12.462, 0.0], [-1.945, 6.115, 38.069]], "species": ["Sn", "Sn", "Sn", "Sn", "Sn", "Sn", "V", "V", "V", "V", "V", "V", "V", "V", "V", "V", "V", "V", "V", "V", "V", "V", "V", "V", "As", "As", "As", "As", "As", "As", "In", "In", "In", "In", "In", "In", "As", "As", "As", "As", "As", "As", "Ga", "Ga", "Ga", "Ga", "Ga", "Ga", "As", "As", "As", "As", "As", "As", "In", "In", "In", "In", "In", "In", "As", "As", "As", "As", "As", "As", "Ga", "Ga", "Ga", "Ga", "Ga", "Ga", "As", "As", "As", "As", "As", "As", "In", "In", "In", "In", "In", "In", "As", "As", "As", "As", "As", "As", "Ga", "Ga", "Ga", "Ga", "Ga", "Ga", "As", "As", "As", "As", "As", "As", "In", "In", "In", "In", "In", "In", "As", "As", "As", "As", "As", "As", "Ga", "Ga", "Sn", "Ga", "Ga", "Ga", "Sn", "As", "As", "As", "As", "As", "Ga", "As", "V", "V", "V", "V", "V", "V", "V", "V", "V", "V", "V", "V", "V", "V", "V", "V", "V", "V", "Sn", "Sn", "Sn", "Sn", "Sn", "Sn", "V", "V", "V", "V", "V", "V", "V", "V", "V", "V", "V", "V", "V", "V", "V", "V", "V", "V", "Sn", "Sn", "Sn", "Sn", "Sn", "Sn", "V", "V", "V", "V", "V", "V", "V", "V", "V", "V", "V", "V", "V", "V", "V", "V", "V", "V"], "cartesian_positions_angstrom": [[2.068, 6.253, -15.452], [6.249, 6.254, -15.449], [4.796, 2.055, -15.371], [3.519, 10.449, -15.377], [7.58, 10.405, -15.356], [0.731, 2.095, -15.35], [4.113, 7.824, -14.605], [4.202, 4.684, -14.598], [1.46, 8.866, -14.563], [6.854, 3.642, -14.562], [1.308, 11.942, -14.475], [7.005, 0.558, -14.468], [4.161, 0.018, -13.639], [1.411, 4.202, -13.682], [6.912, 8.3, -13.677], [8.312, 6.251, -13.667], [5.554, 10.376, -13.451], [2.758, 2.128, -13.444], [2.694, 6.712, -12.832], [5.626, 5.798, -12.832], [2.818, 9.865, -12.8], [5.509, 2.646, -12.796], [8.26, 10.896, -12.726], [8.368, 1.616, -12.716], [4.736, 8.18, -12.233], [0.729, 8.316, -12.281], [3.582, 4.321, -12.23], [7.594, 4.187, -12.277], [2.092, 12.342, -12.171], [6.223, 0.153, -12.164], [2.105, 2.294, -10.565], [6.22, 10.191, -10.568], [2.13, 6.342, -10.223], [6.185, 6.152, -10.218], [6.236, 2.303, -10.159], [2.077, 10.19, -10.164], [4.06, 2.096, -8.702], [4.255, 10.374, -8.707], [0.099, 2.106, -8.728], [8.218, 10.366, -8.727], [8.314, 6.236, -8.663], [4.156, 6.233, -8.52], [-0.0, 0.005, -7.337], [8.308, 4.159, -7.285], [8.317, 8.312, -7.284], [4.155, 12.465, -7.325], [4.124, 4.136, -7.243], [4.192, 8.332, -7.246], [6.235, 0.013, -5.955], [6.23, 4.135, -5.926], [6.262, 8.315, -5.904], [2.075, 12.45, -5.956], [2.053, 4.147, -5.903], [2.088, 8.328, -5.926], [6.231, 10.385, -4.323], [6.231, 2.077, -4.323], [6.231, 6.231, -4.323], [2.077, 10.385, -4.323], [2.077, 2.077, -4.323], [2.077, 6.231, -4.323], [-0.0, 10.385, -2.726], [8.308, 2.077, -2.726], [8.308, 6.231, -2.726], [4.154, 10.385, -2.726], [4.154, 2.077, -2.726], [4.154, 6.231, -2.726], [0.0, 0.0, -1.363], [8.308, 4.154, -1.363], [8.308, 8.308, -1.363], [4.154, 12.462, -1.363], [4.154, 4.154, -1.363], [4.154, 8.308, -1.363], [6.231, -0.0, 0.0], [6.231, 4.154, 0.0], [6.231, 8.308, 0.0], [2.077, 12.462, 0.0], [2.077, 4.154, 0.0], [2.077, 8.308, 0.0], [6.231, 10.385, 1.597], [6.231, 2.077, 1.597], [6.231, 6.231, 1.597], [2.077, 10.385, 1.597], [2.077, 2.077, 1.597], [2.077, 6.231, 1.597], [-0.0, 10.385, 3.195], [8.308, 2.077, 3.195], [8.308, 6.231, 3.195], [4.154, 10.385, 3.195], [4.154, 2.077, 3.195], [4.154, 6.231, 3.195], [0.0, 0.0, 4.557], [8.308, 4.154, 4.557], [8.308, 8.308, 4.557], [4.154, 12.462, 4.557], [4.154, 4.154, 4.557], [4.154, 8.308, 4.557], [6.232, 0.012, 5.991], [6.247, 4.157, 5.954], [6.226, 8.278, 5.966], [2.076, 12.489, 5.878], [2.064, 4.085, 5.886], [2.084, 8.329, 5.899], [2.027, 6.194, 7.377], [2.08, 10.438, 7.456], [2.038, 2.039, 7.543], [6.226, 10.353, 7.567], [6.294, 6.204, 7.613], [6.273, 2.12, 7.614], [4.032, 6.148, 9.043], [0.065, 10.346, 9.096], [4.107, 2.18, 9.141], [4.095, 10.595, 9.165], [0.148, 6.119, 9.176], [0.05, 1.984, 9.282], [0.543, 8.281, 10.459], [3.484, 4.18, 10.558], [3.511, 8.349, 10.545], [4.318, 0.21, 10.631], [8.24, 12.318, 10.632], [0.568, 4.029, 10.714], [6.233, 7.594, 11.258], [6.296, 4.762, 11.53], [2.891, 1.846, 12.602], [5.774, 10.431, 12.609], [6.921, 1.774, 12.596], [1.486, 10.456, 12.618], [4.039, 6.05, 12.612], [0.426, 6.245, 12.68], [2.144, 4.273, 12.876], [2.158, 8.039, 12.949], [4.913, 3.454, 13.05], [7.857, 8.74, 13.075], [4.884, 0.334, 13.11], [7.802, 11.913, 13.119], [7.742, 4.021, 13.585], [4.962, 8.251, 13.771], [6.401, 6.16, 13.801], [0.77, 1.926, 13.988], [3.614, 10.334, 14.02], [2.201, 12.376, 14.066], [3.632, 2.479, 14.91], [0.777, 9.777, 14.919], [6.412, 10.801, 14.949], [6.288, 1.45, 14.948], [3.537, 5.569, 14.949], [0.89, 6.712, 14.973], [5.747, 4.089, 15.596], [1.434, 4.039, 15.616], [2.96, 8.227, 15.662], [6.997, 8.183, 15.654], [0.127, 12.368, 15.785], [4.274, 12.354, 15.795], [4.965, 9.795, 16.596], [7.734, 5.685, 16.579], [2.167, 1.523, 16.582], [4.982, 6.574, 16.556], [7.748, 2.459, 16.596], [2.233, 10.753, 16.609], [2.211, 6.119, 17.357], [5.028, 2.031, 17.384], [7.708, 10.249, 17.411], [3.603, 4.08, 17.414], [6.361, 12.366, 17.568], [0.818, 8.197, 17.456], [3.585, 8.676, 18.326], [6.373, 4.533, 18.283], [0.863, 0.388, 18.383], [6.352, 7.732, 18.313], [0.828, 3.598, 18.306], [3.55, 11.878, 18.396], [0.126, 6.132, 19.185], [2.935, 2.021, 19.172], [5.642, 10.261, 19.217], [4.293, 6.132, 19.177], [7.084, 2.009, 19.214], [1.485, 10.254, 19.198], [2.196, 7.707, 20.069], [4.992, 3.602, 20.067], [7.709, 11.881, 20.024], [2.224, 4.56, 20.065], [5.014, 0.394, 20.027], [7.736, 8.668, 20.076], [7.753, 4.075, 20.918], [2.216, 12.372, 20.84], [4.977, 8.188, 20.92], [0.867, 2.018, 20.992], [3.559, 10.252, 21.002], [6.363, 6.135, 21.016], [0.82, 6.598, 21.796], [3.624, 2.47, 21.798], [6.398, 10.748, 21.813], [3.604, 5.676, 21.796], [6.335, 1.524, 21.812], [0.796, 9.801, 21.818]]}, "structure_relaxed_in_r2scan": {"lattice_angstrom": [[8.308, 0.0, 0.0], [0.0, 12.462, 0.0], [-1.944, 6.117, 38.08]], "species": ["Sn", "Sn", "Sn", "Sn", "Sn", "Sn", "V", "V", "V", "V", "V", "V", "V", "V", "V", "V", "V", "V", "V", "V", "V", "V", "V", "V", "As", "As", "As", "As", "As", "As", "In", "In", "In", "In", "In", "In", "As", "As", "As", "As", "As", "As", "Ga", "Ga", "Ga", "Ga", "Ga", "Ga", "As", "As", "As", "As", "As", "As", "In", "In", "In", "In", "In", "In", "As", "As", "As", "As", "As", "As", "Ga", "Ga", "Ga", "Ga", "Ga", "Ga", "As", "As", "As", "As", "As", "As", "In", "In", "In", "In", "In", "In", "As", "As", "As", "As", "As", "As", "Ga", "Ga", "Ga", "Ga", "Ga", "Ga", "As", "As", "As", "As", "As", "As", "In", "In", "In", "In", "In", "In", "As", "As", "As", "As", "As", "As", "Ga", "Ga", "Sn", "Ga", "Ga", "Ga", "Sn", "As", "As", "As", "As", "As", "Ga", "As", "V", "V", "V", "V", "V", "V", "V", "V", "V", "V", "V", "V", "V", "V", "V", "V", "V", "V", "Sn", "Sn", "Sn", "Sn", "Sn", "Sn", "V", "V", "V", "V", "V", "V", "V", "V", "V", "V", "V", "V", "V", "V", "V", "V", "V", "V", "Sn", "Sn", "Sn", "Sn", "Sn", "Sn", "V", "V", "V", "V", "V", "V", "V", "V", "V", "V", "V", "V", "V", "V", "V", "V", "V", "V"], "cartesian_positions_angstrom": [[2.085, 6.218, -15.428], [6.238, 6.288, -15.426], [4.846, 2.04, -15.384], [3.478, 10.463, -15.393], [7.611, 10.366, -15.353], [0.704, 2.134, -15.355], [4.072, 7.858, -14.603], [4.25, 4.646, -14.6], [1.49, 8.822, -14.552], [6.832, 3.686, -14.55], [1.275, 11.998, -14.478], [7.047, 0.501, -14.477], [4.16, 0.018, -13.673], [1.397, 4.192, -13.643], [6.925, 8.308, -13.635], [8.314, 6.25, -13.653], [5.528, 10.377, -13.533], [2.79, 2.123, -13.535], [2.727, 6.652, -12.805], [5.597, 5.848, -12.804], [2.793, 9.891, -12.799], [5.534, 2.611, -12.793], [8.286, 10.864, -12.709], [8.345, 1.634, -12.707], [4.709, 8.225, -12.242], [0.75, 8.304, -12.27], [3.61, 4.271, -12.24], [7.576, 4.194, -12.27], [2.092, 12.376, -12.184], [6.229, 0.121, -12.183], [2.068, 2.276, -10.59], [6.251, 10.209, -10.596], [2.102, 6.322, -10.224], [6.215, 6.156, -10.219], [6.201, 2.254, -10.164], [2.11, 10.232, -10.169], [4.019, 2.085, -8.706], [4.295, 10.382, -8.712], [0.075, 2.096, -8.729], [8.238, 10.372, -8.729], [8.314, 6.232, -8.631], [4.156, 6.231, -8.538], [0.001, 0.003, -7.338], [8.303, 4.143, -7.286], [8.32, 8.322, -7.287], [4.154, 12.463, -7.324], [4.116, 4.133, -7.256], [4.198, 8.332, -7.26], [6.235, 0.018, -5.949], [6.22, 4.136, -5.926], [6.263, 8.314, -5.904], [2.074, 12.446, -5.949], [2.05, 4.15, -5.903], [2.094, 8.327, -5.927], [6.231, 10.385, -4.323], [6.231, 2.077, -4.323], [6.231, 6.231, -4.323], [2.077, 10.385, -4.323], [2.077, 2.077, -4.323], [2.077, 6.231, -4.323], [0.0, 10.385, -2.726], [8.308, 2.077, -2.726], [8.308, 6.231, -2.726], [4.154, 10.385, -2.726], [4.154, 2.077, -2.726], [4.154, 6.231, -2.726], [0.0, 0.0, -1.363], [8.308, 4.154, -1.363], [8.308, 8.308, -1.363], [4.154, 12.462, -1.363], [4.154, 4.154, -1.363], [4.154, 8.308, -1.363], [6.231, 0.0, 0.0], [6.231, 4.154, 0.0], [6.231, 8.308, 0.0], [2.077, 12.462, 0.0], [2.077, 4.154, 0.0], [2.077, 8.308, 0.0], [6.231, 10.385, 1.597], [6.231, 2.077, 1.597], [6.231, 6.231, 1.597], [2.077, 10.385, 1.597], [2.077, 2.077, 1.597], [2.077, 6.231, 1.597], [0.0, 10.385, 3.195], [8.308, 2.077, 3.195], [8.308, 6.231, 3.195], [4.154, 10.385, 3.195], [4.154, 2.077, 3.195], [4.154, 6.231, 3.195], [0.0, 0.0, 4.557], [8.308, 4.154, 4.557], [8.308, 8.308, 4.557], [4.154, 12.462, 4.557], [4.154, 4.154, 4.557], [4.154, 8.308, 4.557], [6.23, 0.011, 5.984], [6.243, 4.161, 5.945], [6.227, 8.267, 5.954], [2.076, 12.49, 5.881], [2.064, 4.074, 5.87], [2.082, 8.334, 5.882], [2.023, 6.19, 7.347], [2.085, 10.433, 7.456], [2.026, 2.04, 7.55], [6.229, 10.34, 7.561], [6.296, 6.202, 7.622], [6.258, 2.123, 7.611], [4.024, 6.116, 9.002], [0.068, 10.328, 9.087], [4.095, 2.186, 9.139], [4.096, 10.542, 9.155], [0.155, 6.126, 9.155], [0.03, 2.015, 9.267], [0.522, 8.272, 10.484], [3.46, 4.192, 10.568], [3.513, 8.29, 10.524], [4.37, 0.185, 10.6], [8.204, 12.324, 10.596], [0.562, 4.057, 10.71], [6.228, 7.61, 11.276], [6.312, 4.732, 11.55], [2.883, 1.869, 12.635], [5.786, 10.465, 12.635], [6.905, 1.779, 12.614], [1.504, 10.443, 12.634], [4.026, 6.06, 12.615], [0.427, 6.274, 12.727], [2.118, 4.289, 12.87], [2.186, 8.015, 12.948], [4.901, 3.426, 13.075], [7.83, 8.818, 13.093], [4.854, 0.352, 13.072], [7.844, 11.917, 13.084], [7.747, 4.036, 13.638], [4.981, 8.264, 13.802], [6.387, 6.152, 13.782], [0.754, 1.948, 13.964], [3.624, 10.337, 13.99], [2.199, 12.376, 14.05], [3.67, 2.477, 14.921], [0.746, 9.8, 14.918], [6.466, 10.758, 14.964], [6.257, 1.518, 14.954], [3.515, 5.626, 14.942], [0.936, 6.668, 14.984], [5.719, 4.134, 15.632], [1.471, 4.013, 15.633], [2.938, 8.276, 15.672], [7.025, 8.148, 15.668], [0.113, 12.405, 15.767], [4.3, 12.337, 15.766], [4.979, 9.779, 16.592], [7.759, 5.638, 16.603], [2.188, 1.482, 16.598], [4.962, 6.636, 16.567], [7.748, 2.494, 16.59], [2.225, 10.821, 16.61], [2.217, 6.124, 17.338], [5.021, 2.016, 17.368], [7.722, 10.259, 17.385], [3.583, 4.095, 17.454], [6.361, 12.372, 17.57], [0.824, 8.194, 17.488], [3.611, 8.674, 18.343], [6.383, 4.54, 18.319], [0.863, 0.397, 18.377], [6.365, 7.728, 18.325], [0.818, 3.604, 18.323], [3.572, 11.881, 18.376], [0.142, 6.138, 19.212], [2.933, 2.016, 19.186], [5.666, 10.273, 19.216], [4.294, 6.133, 19.197], [7.073, 2.0, 19.21], [1.501, 10.266, 19.2], [2.21, 7.732, 20.08], [4.986, 3.606, 20.079], [7.728, 11.887, 20.05], [2.236, 4.541, 20.072], [5.007, 0.393, 20.049], [7.757, 8.671, 20.08], [7.746, 4.067, 20.894], [2.219, 12.373, 20.833], [4.988, 8.2, 20.89], [0.845, 2.013, 21.016], [3.587, 10.263, 21.026], [6.368, 6.133, 21.045], [0.831, 6.641, 21.829], [3.62, 2.491, 21.822], [6.385, 10.791, 21.816], [3.605, 5.636, 21.821], [6.358, 1.486, 21.812], [0.814, 9.778, 21.833]]}}], "notes_on_the_results": {"notes": ["in cell 1 the two interfaces together are rich in the semiconductor's anions, as the search could choose among a face's endings and add atoms; a real contact with fewer to draw on could have another barrier", "at electron barriers under 0.17 eV the Fermi level is inside r²SCAN's own conduction band, whose electrons may hold the barrier up", "in its cell the two crystals have mixed, so the interface isn't abrupt: the barrier there is that of the mixed layer found, and not of the contact's own crystal and face, and the interface energy includes the heat of that reaction, as far as this thin cell and short search let it go", "the search could add or remove atoms at the chemical potentials given, as if from a reservoir, and the interface energy includes what that gained; had the two crystals been their only source, with pure elements left over or the alloy's proportions shifted, the same cells would give 0.55 J/m², or less if those elements reacted in turn", "along (001) this ordered alloy is a stack of pure planes, and the search tried only three of each face's four endings, so which parent compound's layer meets the contact, and a surplus of up to a plane, may come from that limit or from only a slight preference", "the calculated gap is 0.2 to 0.4 eV narrower than the measured one"]}, "run_times": ["structure search with the learned potential PET-MAD, 2 runs (187 to 194 atoms): 1,123 to 1,163 s each on 16 vCPUs (AMD EPYC).", "r²SCAN relaxation of a contact's cell in our DFT code (194 atoms): 185 s on 32 vCPUs (Intel Xeon).", "r²SCAN single point of a contact's cell in our DFT code (194 atoms): 114 s on 32 vCPUs (Intel Xeon).", "r²SCAN single point of the bulk semiconductor in our DFT code (4 atoms): 7 s on 16 vCPUs (Intel Xeon).", "r²SCAN single points of the bulk references in our DFT code, 7 runs (1 to 8 atoms): 3 to 9 s each on 8 vCPUs (AMD EPYC, Intel Xeon)."]}